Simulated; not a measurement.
{"formula": "Sc4TeS2", "space_group": "Cmcm", "property": "surface energy and work function", "of": {"face": "(0 0 1)", "termination": "half a plane of ScTe, with Sc at 1.67 Å beneath it as cut"}, "method": {"name": "r²SCAN on a slab", "program": "dft", "known_error": "In our r²SCAN tests, work functions were 0.2 eV too low on average and up to 0.7 (37 faces of 16 crystals), and five elements' mean surface energies within 21% of measurement; compounds' are untested."}, "notes": ["The surface stress is rough: in our test on one face of a metal, it went from 0.8 to 1.9 N/m with the mesh and the thickness.", "The cut leaves half of one plane on each side, and a face that ends in a whole plane can have very different values.", "The cut breaks 13.1 Sc–Sc (3.35 to 3.40 Å), 13.1 Sc–Te (2.98 to 3.36 Å) and 4.4 Sc–S (2.48 Å) bonds per nm², for the two new faces together.", "The slab is bare and stoichiometric. A learned potential (PET-OMat) chose its cut and starting positions, from which r²SCAN relaxed it. A reconstruction may have been missed, and no other thickness was tried.", "The values leave out spin–orbit coupling."], "values": {"surface_energy_J_per_m2": 0.89, "work_function_eV": 3.36, "tensile_surface_stress_averaged_over_directions_N_per_m": 0.6, "outer_atoms_move_out_from_slab_middle_A": {"Sc": -0.18, "Te": -0.15}}, "structure": {"cell": {"a": 3.746, "b": 12.22, "c": 12.466}, "sites": [["Sc", "4a", 0, 0, 0], ["Sc", "4c", 0, 0.4223, 0.25], ["Sc", "8f", 0, 0.2658, 0.6158], ["Te", "4c", 0, 0.1035, 0.25], ["S", "8f", 0, 0.3656, 0.0588]], "relaxed_in": "r²SCAN", "starting_structure": "a calculated one from the Alexandria database", "slab": {"atoms": 28, "thickness_A": 12.5, "surface_cell": {"a": 3.75, "b": 12.22, "gamma": 90.0}}}, "ground_state": {"method": "r²SCAN", "program": "dft", "energy_above_hull_meV_per_atom": 26, "magnetic_order": "none"}, "notes_on_the_results": {"notes": ["Another cut of this face gives 1.03 J/m², as the mean of its two sides."]}, "run_times": {"this_property": ["The learned potential PET-OMat, first guess at the structure, which DFT may not use (14 atoms): 10 s on 4 vCPUs (Intel Xeon).", "The learned potential PET-OMat, screening and relaxations of candidate slabs, 3 runs (at most 112 atoms): from 41 s (1 face) to 7.0 min (14 faces) on 16 vCPUs, summing to 8.6 min.", "r²SCAN relaxation in a fixed cell (56 atoms, 15 k-points, cell with vacuum, 5 steps): 5 s on one H100 GPU.", "r²SCAN single point, 2 runs: 19 s (14 atoms, 840 k-points) and 69 s (56 atoms, 35 k-points, cell with vacuum) on 16 vCPUs (AMD EPYC).", "r²SCAN single point (28 atoms, 450 k-points): 4.2 min on 4 vCPUs (AMD EPYC).", "r²SCAN relaxation in a fixed cell, 3 runs (cell with vacuum): from 30 s (14 atoms, 60 k-points, 4 steps) to 72 s (84 atoms, 9 k-points, 7 steps) on 16 vCPUs (AMD EPYC), summing to 2.4 min.", "r²SCAN single point, 5 runs: from 32 s (14 atoms, 810 k-points) to 85 s (84 atoms, 25 k-points, cell with vacuum) on 16 vCPUs (AMD EPYC), summing to 4.5 min.", "Together these used 4.8 vCPU-hours and 5 s of an H100.", "These runs were for 4 cuts of its faces together."]}}